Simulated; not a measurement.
{"material": "amorphous Sn₄₆In₂₇Hf₁₆Ga₁₁ oxide", "nominal_atomic_percent": {"Ga": 3.91, "Hf": 5.69, "In": 9.61, "O": 64.41, "Sn": 16.37}, "how_its_cells_were_made": "The learned potential PET-MAD-S 1.6 cooled 6 melts of about 103 atoms (starting temperature 3500 to 4000 K) at 78 to 88 K/ps, with its pressure corrected to DFT's, to 45% of their starting temperature, and then to 300 K in a few ps. VASP, in r²SCAN+rVV10 without spin, then relaxed each glass's atoms and volume at 0 K. Springs kept the hot anions from pairing. So fast a quench leaves more disorder than a real glass has, and the composition may really crystallise or unmix.", "cell": "Number 6 of 6. One cell's values scatter about the glass's.", "atoms_in_the_cell": {"Ga": 4, "Hf": 6, "In": 10, "O": 67, "Sn": 17}, "structure": {"method": "A learned potential's quench, last relaxed in r²SCAN+rVV10 by our DFT code.", "cubic_cell_side_angstrom": 10.963, "positions_angstrom": {"Ga": [[9.47, 7.57, 2.64], [3.78, 2.32, 2.03], [7.19, 9.19, 5.02], [7.42, 4.76, 2.02]], "Hf": [[4.35, 5.21, 0.81], [10.78, 0.56, 7.54], [10.7, 3.12, 9.69], [7.35, 7.26, 0.35], [3.62, 4.76, 4.39], [6.69, 6.2, 4.69]], "In": [[6.55, 2.74, 4.17], [4.81, 8.38, 2.55], [3.55, 6.87, 8.11], [6.25, 0.44, 7.2], [4.15, 0.45, 4.48], [8.75, 3.56, 6.7], [3.11, 10.22, 7.95], [5.38, 3.65, 6.9], [2.08, 8.27, 0.37], [1.08, 4.92, 1.57]], "O": [[8.68, 2.86, 10.48], [0.89, 6.67, 7.94], [6.95, 2.18, 6.16], [5.27, 1.5, 2.87], [10.91, 1.99, 0.62], [3.88, 9.23, 0.85], [10.6, 6.07, 2.91], [2.65, 1.52, 3.46], [1.91, 3.11, 10.65], [8.92, 0.22, 1.16], [10.81, 0.68, 3.49], [6.51, 9.26, 1.73], [10.08, 2.76, 5.07], [10.31, 5.28, 5.91], [1.96, 3.72, 5.22], [7.24, 9.63, 6.84], [3.77, 5.42, 9.89], [2.52, 6.34, 1.12], [0.98, 9.85, 8.1], [3.22, 4.14, 2.42], [8.9, 5.91, 0.02], [5.96, 8.02, 4.33], [6.44, 0.88, 0.43], [0.38, 3.37, 2.91], [4.57, 2.87, 8.62], [5.9, 4.59, 3.1], [0.5, 1.27, 9.26], [9.98, 10.03, 6.24], [6.58, 4.91, 0.4], [7.98, 1.55, 3.13], [5.04, 10.54, 9.13], [8.89, 8.33, 1.03], [10.88, 8.9, 2.47], [0.35, 4.96, 10.59], [5.31, 7.92, 8.29], [4.57, 3.0, 5.04], [1.1, 10.24, 0.47], [7.77, 6.51, 2.64], [8.94, 3.82, 2.3], [4.61, 3.18, 0.42], [9.58, 4.7, 8.67], [3.06, 8.4, 6.72], [0.76, 8.45, 5.17], [1.15, 0.96, 6.15], [4.31, 0.25, 6.5], [3.4, 9.51, 3.8], [3.49, 0.94, 0.83], [9.4, 10.52, 9.56], [6.34, 10.7, 4.32], [8.77, 8.81, 4.04], [7.1, 4.26, 7.85], [3.08, 8.44, 9.46], [2.18, 6.1, 5.22], [9.44, 7.79, 8.25], [3.85, 6.72, 3.53], [5.16, 5.44, 5.66], [6.73, 1.51, 8.93], [9.56, 2.12, 7.96], [2.98, 0.97, 9.24], [3.19, 4.96, 7.38], [5.31, 7.06, 0.75], [7.06, 8.85, 10.01], [7.98, 4.48, 4.82], [7.16, 6.47, 9.37], [0.17, 7.97, 10.54], [7.59, 7.03, 6.21], [1.07, 3.68, 8.13]], "Sn": [[9.92, 4.53, 4.05], [4.85, 1.42, 10.14], [5.01, 8.84, 10.17], [6.79, 0.14, 2.3], [9.74, 1.91, 2.2], [10.16, 9.66, 0.34], [7.76, 4.58, 9.7], [2.77, 7.95, 4.83], [1.19, 5.02, 6.62], [2.89, 3.79, 9.07], [10.52, 9.81, 4.24], [7.32, 7.92, 8.0], [0.07, 8.39, 7.13], [1.03, 2.09, 4.53], [8.1, 0.92, 10.22], [1.73, 1.04, 10.84], [10.34, 6.41, 9.59]]}}, "density": {"method": "The volume that VASP's r²SCAN+rVV10 gave after the learned potential's quench.", "known_error": "It was 4% from the measured density (root mean square) in 45 oxide glasses and dense films.", "g_per_cm3": 7.04}, "thermal_conductivity": {"method": "Calculated by the harmonic theory of Allen and Feldman, in r²SCAN+rVV10 without spin, by our plane-wave PAW DFT code. That relaxed the cell's atoms again at its volume, to 0.003 eV/Å, and found its force constants by perturbation theory, at 500 eV and Γ. They were interpolated to 4×4×4 wavevectors, with the long-ranged forces of the Born charges. A mode's diffusivity sums its couplings to the others by the heat flux, and we gave that sum's delta function a Gaussian's standard deviation of 1 meV, which is four spacings of the lower half of the modes. The modes have Bose–Einstein statistics, and the structure is frozen at every temperature. Anharmonicity, the long free paths of sound waves, any electrons' heat and a film's interfaces are left out.", "known_error": "It usually reads low, and it failed its check on films. For about 55 bulk oxide glasses at room temperature, it gave a median 0.8 of the measured value, and 0.65 to 1.1 for eight in ten. About a quarter of those were measured as diffusivities, which we multiplied by our own heat capacities. For 19 oxide and nitride films the median was 0.8 too, but that range was 0.5 to 1.6, and it predicted the changes between one laboratory's films no better than assuming none. In–Zn and In–Ga–Zn oxides read 0.45 to 0.75, and no oxide of Hf or Zr could be checked. Other temperatures are nearly unchecked, and the cold values can be much lower still, as Si₃N₄'s was at 100 K.", "at_300_k_w_per_m_k": 0.804, "along_x_y_and_z_at_300_k_w_per_m_k": [0.824, 0.807, 0.782], "by_temperature_w_per_m_k": {"100 K": 0.433, "150 K": 0.579, "200 K": 0.682, "250 K": 0.754, "300 K": 0.804, "400 K": 0.866, "500 K": 0.9, "600 K": 0.92}}, "dielectric_response": {"method": "Perturbation theory in r²SCAN+rVV10 by our DFT code, on a shifted 2×2×2 mesh, with the ions' part from the harmonic modes at Γ. One soft mode can dominate that part in a cell.", "known_error": "These weren't themselves checked against measurements. In 356 oxide cells both constants were a median 2% above those of a method in VASP, whose static constant erred by about 25% against measured oxides. That one was 1.6 to 1.8 times too high for five of nine films with much La or Zr, and only 0.4 to 0.6 of the four highest measured constants, those of Nb₂O₅, SrTa₂O₆, LaLuO₃ and a bismuth borate.", "electronic_dielectric_constant": 4.27, "static_dielectric_constant": 14.9, "mean_born_charges_e": {"Ga": 3.02, "Hf": 4.78, "In": 3.38, "O": -2.14, "Sn": 4.07}}, "run_times": ["r²SCAN+rVV10 relaxation, perturbation theory with a field and Allen–Feldman sums in our DFT code (104 atoms): 644 s on 16 vCPUs (AMD EPYC)."]}